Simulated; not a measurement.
{"formula": "K2VCl4", "space_group": "I4/mmm", "property": "effective masses", "method": {"name": "r²SCAN+U+rVV10 without spin–orbit coupling or phonons, as the bare bands' conductivity masses, averaged over each edge's carriers at 300 K", "program": "The DFT code and BoltzTraP2 26.3.1"}, "notes": ["A carrier's mass is the harmonic mean over directions.", "The distance to the next band is the least at one k-point, among the states within 0.1 eV of the edge.", "The moments are held in their order, which a real crystal may have lost at 300 K. Another order, even of nearly the same energy, can halve or double a heavy mass.", "Values are capped at 50 mₑ. A heavier mass is only rough, and the interpolation's noise can make it far too light.", "These masses can depend strongly on the U, and with the same U two codes differed by a quarter in one of our tests. Real carriers in such a crystal may hop as small polarons, which are left out.", "The remaining notes are on the crystal's structure and ground state.", "In our tests on five chlorides and bromides, the gap in r²SCAN with a U was up to 1.5 eV too narrow.", "r²SCAN+U+rVV10 can choose the wrong magnetic order, or give one to a crystal that really has none."], "caution": "Some of these results are doubtful; see the notes after them.", "values": {"electron_mass_mₑ": 1.3, "electron_masses_by_direction_mₑ": {"in the ab plane": 0.88, "along c": "over 50"}, "electron_density_of_states_mass_mₑ": 2.8, "effective_density_of_conduction_states_at_300_K_per_cm3": 1.2e+20, "distance_to_the_next_conduction_band_of_its_spin_eV": 0.22, "hole_mass_mₑ": 7.8, "hole_masses_by_direction_mₑ": {"in the ab plane": 5.5, "along c": 40}, "hole_density_of_states_mass_mₑ": 9.2, "effective_density_of_valence_states_at_300_K_per_cm3": 7e+20, "distance_to_the_next_valence_band_of_its_spin_eV": 0.0}, "structure": {"cell": {"a": 4.895, "c": 15.473}, "sites": [["K", "4e", 0, 0, 0.359], ["V", "2a", 0, 0, 0], ["Cl", "4c", 0, 0.5, 0], ["Cl", "4e", 0, 0, 0.1615]], "relaxed_in": "r²SCAN+U+rVV10 (U = 1 eV on V)", "starting_structure": "a calculated one from the Alexandria database"}, "ground_state": {"method": "r²SCAN+U+rVV10", "program": "dft", "energy_above_hull_meV_per_atom": 24, "magnetic_order": "antiferromagnetic"}, "notes_on_the_results": {"notes": ["Electrons: 0.88 mₑ in the ab plane and over 12000 along c, with a harmonic mean of 1.33. Their density-of-states mass, with all bands and valleys, is 2.78 mₑ. At the edge's own wavevector, the next band of its spin lies 0.43 eV higher. Among the states within 0.1 eV of the edge, that vertical distance falls to about 0.22 eV.", "The magnetic cell is twice as large as the crystal's primitive cell. That folds the bands, so the next band can be the same one, brought from another wavevector.", "A check of the slopes at some points suggests that the interpolation makes the holes about 10% too heavy."], "on_the_method": {"known_error": "We have no test on magnets or on bands as narrow as its holes', whose masses depend strongly on the functional and the U, and whose real carriers often hop as small polarons."}}, "run_times": {"this_property": ["r²SCAN+U+rVV10 single point with band energies, 6 runs (14 atoms, 120 k-points, spin-polarised): from 14 s (bands at 2 k-points) to 60 s (bands at 320 k-points) on 16 vCPUs (Intel Xeon), summing to 3.7 min.", "BoltzTraP2, band interpolation and Boltzmann transport (14 atoms, 10 bands, 473 irreducible k-points): 6 s on 4 vCPUs (AMD EPYC).", "Together these used 60 vCPU-minutes."]}}